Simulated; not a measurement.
{"formula": "KGaCl4", "space_group": "Pnma", "property": "electric field gradients and quadrupole couplings", "method": {"name": "r²SCAN+rVV10", "program": "dft", "known_error": "In our tests on 74 crystals, 83 quadrupole couplings of various elements lay typically 10% from the measured ones, and within 25% four times in five, though small ones can be far off."}, "notes": ["The gradients are for atoms at rest. Vzz is the tensor's principal value of largest size. A coupling is the size of eQVzz/h, for the isotope's tabulated quadrupole moment Q (Stone, IAEA, INDC(NDS)-0833, 2021). A site's number counts its element's sites in the structure's order.", "The remaining notes are on the crystal's structure and ground state.", "The gap of a halide in r²SCAN+rVV10 is typically 25 to 35% too narrow, by our tests."], "structure": {"cell": {"a": 10.29, "b": 7.007, "c": 9.411}, "sites": [["K", "4c", 0.1975, 0.25, 0.218], ["Ga", "4c", 0.0587, 0.25, 0.6851], ["Cl", "4c", 0.2378, 0.25, 0.5621], ["Cl", "4c", 0.3855, 0.25, 0.9476], ["Cl", "8d", 0.0583, 0.5018, 0.8218]], "relaxed_in": "r²SCAN+rVV10", "starting_structure": "a calculated one from the Materials Cloud three-dimensional crystals database, as copied in the data set Massive Atomic Diversity"}, "values": {"sites": {"K": {"Vzz_1e21_V_per_m2": -1.31, "asymmetry": 0.23, "isotope": "39K", "quadrupole_coupling_size_MHz": 1.91, "highest_NQR_line_MHz": 0.964}, "Ga": {"Vzz_1e21_V_per_m2": -0.69, "asymmetry": 0.02, "isotope": "69Ga", "quadrupole_coupling_size_MHz": 2.87, "highest_NQR_line_MHz": 1.43}, "Cl1": {"Vzz_1e21_V_per_m2": 16.8, "asymmetry": 0.06, "Vzz_axis": "towards a neighbouring Ga", "isotope": "35Cl", "quadrupole_coupling_size_MHz": 33.1, "highest_NQR_line_MHz": 16.6}, "Cl2": {"Vzz_1e21_V_per_m2": 17.6, "asymmetry": 0.0, "Vzz_axis": "towards a neighbouring Ga", "isotope": "35Cl", "quadrupole_coupling_size_MHz": 34.7, "highest_NQR_line_MHz": 17.3}, "Cl3": {"Vzz_1e21_V_per_m2": 16.3, "asymmetry": 0.09, "Vzz_axis": "towards a neighbouring Ga", "isotope": "35Cl", "quadrupole_coupling_size_MHz": 32.2, "highest_NQR_line_MHz": 16.1}}}, "ground_state": {"method": "r²SCAN+rVV10", "program": "dft", "energy_above_hull_meV_per_atom": 9, "magnetic_order": "none"}, "notes_on_the_results": {"notes": ["By Löwdin's projections, Cl1's p orbital along the axis of Vzz holds 1.63 electrons, and the two across it 1.92 each on average; Cl2's p orbital along the axis of Vzz holds 1.64 electrons, and the two across it 1.92 each on average; Cl3's p orbital along the axis of Vzz holds 1.64 electrons, and the two across it 1.92 each on average. These counts move charge from anions to cations, so they compare only between sites with like neighbours, and to about 0.03 electron. In our tests such counts followed large changes of a gradient, but not always those of about 10%.", "The remaining notes are on the crystal's structure and ground state.", "The crystal lies 9 meV per atom above another structure of this formula, a measured one (COD 2201772) in space group P2_1/c."]}, "run_times": {"this_property": ["r²SCAN+rVV10 single point with electric field gradients (24 atoms, 60 k-points): 12 s on 16 vCPUs (AMD EPYC).", "r²SCAN+rVV10 single point (24 atoms, 60 k-points): 20 s on 16 vCPUs (AMD EPYC).", "Together these used 8.5 vCPU-minutes."]}}